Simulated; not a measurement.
{"title": "Diffusion of Li through RuTi, by Ru vacancies", "series": ["Guests in RuTi, on the Ru site", "Li in intermetallic compounds, on a host atom's site"], "method": "Plane-wave PAW DFT in our DFT code, in a neutral periodic cell of the ideal crystal, of fixed size, at 0 K, with no zero-point energy or spin–orbit coupling. The learned potential PET-OMat-S 1.0 proposed starting structures, and gives none of the values. r²SCAN relaxed them with quicker settings: a 2×2×2 k-mesh, a smearing of 0.2 eV, coarser grids, larger cores for a host's late metals, and plane waves that fade out around 390 eV. r²SCAN's energies are single points at those structures, on a 5×5×5 mesh (interpolated from a coarser one) with that cutoff at 450 eV and a search for lower electronic and magnetic states, and are extrapolated from a smearing of 0.1 eV to none. PBEsol, RPBE and optB86b-vdW gave single points on the coarse mesh, with spin only where r²SCAN has moments and with those structures stretched to each one's own lattice, and take r²SCAN's correction for the mesh.", "search": "The potential found 7 forms and tried 40 paths between them. r²SCAN then made 7 relaxations, screened the saddles that could matter by single points, and made 2 climbing-image elastic bands, from bent starts. No saddle's vibrations were calculated. The search allows one vacancy, within 5.6 Å of the guest, and at most one host atom on a wrong site, so it leaves out clusters of vacancies. This is diffusion through the perfect lattice, while in a real film grain boundaries are often much faster.", "definitions": "The migration barrier is the highest saddle of the lowest path found on which the guest can travel without end, over the defect's lowest form. The pair has to travel as a whole, so the vacancy must also get round the guest, or leave it and come back. A binding energy is positive where the two attract. The activation energies are the highest saddle over the lone guest on its site, with and without the cost of making the vacancy, and hold at low temperature while few guests are paired. But where a vacancy costs less than the binding energy, most guests on these sites are paired in equilibrium, so the one with equilibrium vacancies counts from the pair, and equals the migration barrier. Clusters aren't allowed for. A guest that prefers another sort of site has to pay that difference too. A removed host atom goes to a reservoir at either of two limits. Each is where the host meets that pure element (hexagonal close-packed Ru; hexagonal close-packed Ti) or, if that comes first, where the other element's vacancies cost nothing. Each method has its own limits, which are named as in r²SCAN. These are outer bounds, which ignore antisites, the host's other compounds and any that the guest would form. A relaxation volume is by how much the defect would swell a free crystal, and directions are on the conventional cell's three axes.", "known_errors": "Against measurements, the main method's activation energies with equilibrium vacancies, taken at a pure element's chemical potential or midway between the two and not at these records' narrower limits, were 51% off on average (2.25 eV, and at worst 101% too high, for Mo in MoSi₂) for 10 cases in TiC, ZrC, NbC, NiAl, MoSi₂, TiSi₂, CoSi₂ and TiN, and 9 were too high. That misses our mark for the values. The other functionals erred alike. The cell's size and the search's limits explain a part. The rest, which wasn't tested, is probably that real samples are off stoichiometry, and diffuse by clusters of defects or along boundaries. So diffusion in a real film may be many decades faster. The barrier wasn't checked apart from the other terms. In tests, a final mesh 1.6 times as dense moved 9 barriers by 0.01 eV on average (0.4% of their size, and 0.03 eV at most), and 21 vacancies' formation energies by 0.03 eV on average (1.4% of their size, and 0.13 eV at most). Cells of twice the size moved 14 barriers by 0.09 eV on average (3.0% of their size, and 0.39 eV at most), and 12 vacancies' formation energies by 0.07 eV on average (2.3% of their size, and 0.29 eV at most). VASP in our DFT code's place moved 7 barriers by 0.01 eV on average (0.3% of their size, and 0.02 eV at most), and 4 vacancies' formation energies by 0.01 eV on average (0.3% of their size, and 0.02 eV at most). The search can miss a lower path or form. Of 53 routes that a test searched again, twice as hard and with other potentials, 4 ended with a saddle or a resting form over 0.1 eV lower, and 2 with one that much higher, by up to 23% of the barrier. Binding energies are less sure in proportion. The denser mesh moved 7 of them by 0.03 eV on average (9% of their size, and 0.06 eV at most), and the larger cells moved 10 by 0.04 eV (10%, and 0.14 eV at most).", "doubts": ["Some of these results are doubtful; see the notes after them."], "host": {"name": "RuTi", "structure": "CsCl type", "space_group": "Pm-3m (221)", "r²SCAN lattice constants, Å": [3.066, 3.066, 3.066], "r²SCAN bulk modulus, GPa": 229, "supercell": "108 sites, at least 13.01 Å from their images", "formation energy, eV per atom": {"r²SCAN": -0.85, "PBEsol": -0.75, "RPBE": -0.74, "optB86b-vdW": -0.76}, "r²SCAN mean Bader charges, e": {"Ru": -1.45, "Ti": 1.45}, "r²SCAN chemical potentials, in eV from the pure elements'": {"Ru-rich": {"Ru": 0.0, "Ti": -1.7}, "Ti-rich": {"Ru": -1.7, "Ti": 0.0}}}, "values": {"migration barrier, eV": {"r²SCAN": 4.2, "PBEsol": 4.11, "RPBE": 3.86, "optB86b-vdW": 4.03}, "vacancy's formation energy, eV": {"against pure Ru": {"r²SCAN": 2.89, "PBEsol": 2.72, "RPBE": 2.51, "optB86b-vdW": 2.67}, "Ru-rich": {"r²SCAN": 2.89, "PBEsol": 2.72, "RPBE": 2.51, "optB86b-vdW": 2.67}, "Ti-rich": {"r²SCAN": 1.19, "PBEsol": 1.21, "RPBE": 1.03, "optB86b-vdW": 1.14}}, "activation energy with equilibrium vacancies, eV": {"Ru-rich": {"r²SCAN": 7.08, "PBEsol": 6.79, "RPBE": 6.35, "optB86b-vdW": 6.66}, "Ti-rich": {"r²SCAN": 5.38, "PBEsol": 5.28, "RPBE": 4.87, "optB86b-vdW": 5.14}}, "binding energy of the lowest pair, eV": {"r²SCAN": 0.01, "PBEsol": 0.04, "RPBE": 0.02, "optB86b-vdW": 0.03}, "activation energy at a fixed concentration of vacancies, eV": {"r²SCAN": 4.19, "PBEsol": 4.08, "RPBE": 3.85, "optB86b-vdW": 4.0}, "r²SCAN binding energy of a pair 5.31 Å apart, eV": 0.01, "the path's highest hop that moves the guest": {"in which": "the guest moves 3.22 Å", "its top over the lowest pair, eV": {"r²SCAN": 2.56, "PBEsol": 2.52, "RPBE": 2.42, "optB86b-vdW": 2.54}}, "directions": "That barrier is for travel in all three dimensions.", "agreement": "r²SCAN, PBEsol, RPBE and optB86b-vdW put the migration barrier from 3.86 to 4.20 eV, a spread of 8% of r²SCAN's value."}, "rates": {"about": "Each is log₁₀ of a rate in s⁻¹, as ν exp(−E/kT) with that functional's energy. ν is 4.5 THz, the frequency in a sine-shaped well of the limiting hop's r²SCAN height, length and mass. That leaves out the entropy and the number of equivalent hops, which can add two or more decades, and an error of 0.1 eV is 0.75 decades at 400 °C.", "one pair's passages over the highest saddle": {"100 °C": {"r²SCAN": -44.1, "PBEsol": -42.9, "RPBE": -39.5, "optB86b-vdW": -41.7}, "400 °C": {"r²SCAN": -18.8, "PBEsol": -18.1, "RPBE": -16.3, "optB86b-vdW": -17.5}, "800 °C": {"r²SCAN": -7.1, "PBEsol": -6.7, "RPBE": -5.5, "optB86b-vdW": -6.3}}}, "the lowest form, in r²SCAN": {"form": "The guest is on a site of Ru, 0.03 Å from its centre. Empty site: Ru (5.3 Å from the guest).", "guest's nearest atoms' distances, Å": {"Ti": [2.64, 2.64, 2.64, 2.67, 2.67, 2.67, 2.68, 2.7], "Ru": [3.04, 3.04, 3.04, 3.07, 3.07, 3.07]}, "guest's Bader charge, e": 0.81, "guest's Bader volume, Å³": 3.0, "guest's moment, μB": 0.0, "relaxation volume, Å³": -3.3, "atoms around the guest (x y z from it, Å)": "Ti -1.52 1.52 -1.54; Ti 1.54 1.52 1.52; Ti -1.52 -1.54 1.52; Ti -1.52 -1.55 -1.55; Ti 1.55 1.52 -1.55; Ti 1.55 -1.55 1.52; Ti 1.55 -1.55 -1.55; Ti -1.56 1.56 1.56; Ru 0.01 -0.01 3.04; Ru 0.01 3.04 -0.01; Ru -3.04 -0.01 -0.01; Ru 0.02 -0.02 -3.07; Ru 3.07 -0.02 -0.02; Ru 0.02 -3.07 -0.02"}, "the highest saddle, in r²SCAN": {"on a hop in which": "an atom of Ru moves 3.09 Å", "that atom's nearest atoms' distances, Å": {"Ti": [2.32, 2.32, 2.36, 2.36]}, "guest's nearest atoms' distances, Å": {"Ti": [2.63, 2.63, 2.65, 2.65, 2.68, 2.68, 2.72, 2.72], "Ru": [2.99, 3.01, 3.08, 3.08, 3.08, 3.39]}, "guest's Bader charge, e": 0.81, "guest's Bader volume, Å³": 3.0, "guest's moment, μB": 0.0, "relaxation volume, Å³": 2.2, "atoms around the guest (x y z from it, Å)": "Ti -1.49 -1.54 -1.53; Ti -1.49 1.54 -1.53; Ti 1.58 1.53 -1.48; Ti 1.58 -1.53 -1.48; Ti -1.50 1.69 1.44; Ti -1.50 -1.69 1.45; Ti 1.55 1.53 1.63; Ti 1.55 -1.53 1.63; Ru -2.99 0.00 0.03; Ru 0.05 0.00 -3.01; Ru 3.08 0.00 0.06; Ru 0.05 3.08 0.03; Ru 0.05 -3.08 0.03; Ru -1.49 0.00 3.04"}, "path": {"about": "Energies here are r²SCAN's with the quicker settings, over form A, which is the lowest with the final ones. These hops can be repeated without end, and each round advances the guest by 1.77 Å along [1 1 -1] on average.", "forms": {"A": {"energy, eV": 0.0, "form": "The guest is on a site of Ru, 0.03 Å from its centre. Empty site: Ru (5.3 Å from the guest)."}, "B": {"energy, eV": 0.05, "form": "The guest is on a site of Ru, 0.02 Å from its centre. Empty site: Ru (4.3 Å from the guest)."}, "C": {"energy, eV": 0.4, "form": "The guest is on a site of Ru, 0.08 Å from its centre. Empty site: Ru (3.1 Å from the guest)."}}, "hops": [{"from": "B", "to": "C", "in which": "an atom of Ru moves 3.09 Å", "top, eV": 4.17}, {"from": "C", "to": "C", "in which": "the guest moves 3.22 Å", "top, eV": 2.56}, {"from": "C", "to": "B", "in which": "an atom of Ru moves 3.09 Å", "top, eV": 4.17}]}, "notes_on_the_results": {"doubts": ["A host atom's hop limits the path, and atoms can take wrong sites well under its top. Cycles with two host atoms on wrong sites weren't tried, so the barrier is an upper bound."]}, "run_times": ["r²SCAN relaxation of the perfect supercell, in our DFT code (108 atoms): 68 s on 16 vCPUs (AMD EPYC).", "r²SCAN single points at the full cutoff, on the fine mesh with a search for lower electronic states, and on the coarse mesh, in our DFT code, 2 runs (107 to 108 atoms): 961 to 1,206 s each on 16 vCPUs (AMD EPYC).", "single points in PBEsol, RPBE, optB86b-vdW, in our DFT code, 2 runs (107 to 108 atoms): 183 to 217 s each on 8 vCPUs (AMD EPYC).", "relaxations of a reference crystal or molecule in each functional, in our DFT code, 8 runs (2 atoms): 6 to 16 s each on 8 vCPUs (AMD EPYC, Intel Xeon).", "a search for forms and paths with the learned potential PET-OMat-S 1.0, which only proposes structures (107 atoms): 302 s on 8 vCPUs (Intel Xeon).", "a stretch of the search for the lowest path, which is many r²SCAN relaxations and elastic bands, in our DFT code (107 atoms): 72 s on one H100.", "r²SCAN single points at the full cutoff, on the fine mesh with a search for lower electronic states, and on the coarse mesh, in our DFT code, 5 runs (107 to 108 atoms): 43 to 62 s each on one H100.", "single points in PBEsol, RPBE, optB86b-vdW, in our DFT code, 2 runs (107 to 108 atoms): 13 to 31 s each on one H100.", "a search for single sites' forms with the learned potential PET-OMat-S 1.0, which only proposes structures, 2 runs (107 to 108 atoms): 33 to 382 s each on 4 vCPUs (AMD EPYC, Intel Xeon).", "r²SCAN relaxations of one site, in our DFT code, 2 runs (107 to 108 atoms): 60 to 125 s each on 8 vCPUs (AMD EPYC, Intel Xeon 6975P-C)."]}